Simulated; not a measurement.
{"formula": "LaGdPd2P2O2", "space_group": "P4mm", "property": "relaxed structure and formation energy", "method": {"name": "r²SCAN", "program": "dft", "known_error": "On compounds other than oxides and halides in our tests, it missed measured formation enthalpies by 0.06 eV per atom and volumes by 1.6% on average. Its competing phases and elements may have used any of our builds. Put on one zero, their energies agreed within 0.13 meV per atom in nine of ten, but about one magnetic run in fifty ended in another state."}, "notes": ["A learned potential took the relaxation's first steps, and DFT finished it. No distortion of lower symmetry was looked for, except any that an order of spins or orbitals brings, so the crystal may be unstable against one.", "The hull is built from a list of measured and predicted phases of these elements, in the same method. Most of those were relaxed by a learned potential and then loosely by DFT, which in a few left the potential's cell as it was.", "In our tests the cohesive energies of 22 transition metals missed by 0.4 eV per atom on average, and a compound carries its elements' errors in proportion.", "The states at the Fermi level are averaged over about 0.1 eV.", "A label such as P1 counts that element's sites, in the structure's order.", "Our list of phases has no other structure of this formula, so none was compared.", "r²SCAN can choose the wrong magnetic order in a metal."], "caution": "Some of these results are doubtful; see the notes after them.", "values": {"formation_energy_eV_per_atom": -2.052, "energy_above_hull_meV_per_atom": 55, "cohesive_energy_eV_per_atom": 5.63, "band_gap_eV": 0.0, "states_at_fermi_level_per_eV_per_atom": 0.33, "unenhanced_sommerfeld_coefficient_mJ_per_K2_per_mol_of_atoms": 0.78, "density_g_per_cm3": 7.3, "volume_Å3_per_atom": 17.15, "magnetic_order": "antiferromagnetic", "kind_of_order_is_decided_in_this_method": false, "net_moment_μB_per_formula_unit": 0.0, "dimensions_of_bonding": 3, "is_polar": true, "nearest_neighbours_Å": {"Gd–O": 2.31, "La–O": 2.38, "Pd–P": 2.39}, "neighbours": {"La": "4 O at 2.38 Å and 4 P at 3.39 Å [1 more P at 3.92 Å]", "Gd": "4 O at 2.31 Å and 4 P at 3.35 Å [2 more P at 4.01 to 4.12 Å]", "Pd": "4 P (2 at 2.39 and 2 at 2.40 Å) and 4 Pd at 2.91 Å [PdP₄ tetrahedron, angles 105 to 119°]", "P1": "4 Pd at 2.39 Å and 4 Gd at 3.35 Å", "P2": "4 Pd at 2.40 Å and 4 La at 3.39 Å", "O": "2 Gd at 2.31 Å and 2 La at 2.38 Å"}, "shortest_distances_of_other_pairs_Å": {"Gd–Pd": 3.53, "La–Pd": 3.63, "La–Gd": 3.68}, "lowest_mixture_of_other_formulas": [{"formula": "La2Pd4P3", "space_group": "I-4m2", "share_of_atoms": 0.474, "formation_energy_eV_per_atom": -1.188, "structure_is_by_analogy": true}, {"formula": "Gd2O3", "space_group": "Ia-3", "share_of_atoms": 0.312, "formation_energy_eV_per_atom": -3.722, "structure_is_from": "the Materials Project"}, {"formula": "PdP2", "space_group": "C2/c", "share_of_atoms": 0.118, "formation_energy_eV_per_atom": -0.497, "structure_is_from": "the Materials Project"}, {"formula": "LaPO4", "space_group": "P2_1/c", "share_of_atoms": 0.059, "formation_energy_eV_per_atom": -3.298, "structure_is_from": "the Materials Project"}, {"formula": "La3O3(PO4)", "space_group": "C2/m", "share_of_atoms": 0.036, "formation_energy_eV_per_atom": -3.499, "structure_is_from": "the Materials Project"}], "energy_above_that_mixture_meV_per_atom": 55}, "structure": {"cell": {"a": 4.109, "c": 8.125}, "sites": [["La", "1a", 0, 0, 0], ["Gd", "1b", 0.5, 0.5, 0.2782], ["Pd", "2c", 0.5, 0, 0.6319], ["P", "1a", 0, 0, 0.4826], ["P", "1b", 0.5, 0.5, 0.785], ["O", "2c", 0.5, 0, 0.1484]], "relaxed_in": "r²SCAN", "before_relaxation": {"source": "a calculated one from the Open Quantum Materials Database", "space_group": "P4mm", "cell": {"a": 4.102, "c": 8.078}, "sites": [["La", "1a", 0, 0, 0], ["Gd", "1b", 0.5, 0.5, 0.2802], ["Pd", "2c", 0.5, 0, 0.632], ["P", "1a", 0, 0, 0.4791], ["P", "1b", 0.5, 0.5, 0.7898], ["O", "2c", 0.5, 0, 0.1496]]}}, "notes_on_the_results": {"notes": ["Through its 4 P and 4 O, La shares faces with 4 La, edges with 4 Gd and 4 Pd, and corners with 4 La and 8 Pd. Through its 4 P and 4 O, Gd shares faces with 4 Gd, edges with 4 La and 4 Pd, and corners with 4 Gd and 8 Pd. Through its 4 P, Pd shares edges with 2 La, 2 Gd and 4 Pd, and corners with 4 La, 4 Gd and 4 Pd (Pd–P–Pd 118 to 119°).", "The formation energy is relative to double hcp La, ferromagnetic hcp Gd, fcc Pd (ferromagnetic in r²SCAN, unlike the real metal; the moments lower that metal by about 10 meV per Pd atom), black P (measured enthalpies usually start from red P or else from white P, which lies higher) and O₂ molecules.", "The magnetic order is undecided, since the lowest states are too close to rank with confidence."]}, "run_times": {"relaxation_and_ground_state": ["The learned potential PET-OMat, first guess at the structure, which DFT may not use (8 atoms): 7 s on 4 vCPUs (AMD EPYC).", "r²SCAN single point, 7 runs (8 atoms, spin-polarised): from 11 s (64 k-points) to 24 s (720 k-points) on 4 vCPUs (AMD EPYC), summing to 1.8 min.", "r²SCAN single point, 6 runs (16 atoms, spin-polarised): from 8 s (196 k-points, light settings) to 19 s (200 k-points, light settings) on 16 vCPUs, summing to 89 s.", "r²SCAN relaxation (8 atoms, 294 k-points, spin-polarised, 6 steps): 9 s on 16 vCPUs (AMD EPYC).", "r²SCAN single point with band energies (16 atoms, 360 k-points, bands at 90 k-points, spin-polarised): 28 s on 16 vCPUs (AMD EPYC).", "Together these used 41 vCPU-minutes."]}}